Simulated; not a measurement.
{"formula": "BiAsO3", "space_group": "P2_1/c", "property": "phonon spectrum", "method": {"name": "harmonic phonons by finite displacements in r²SCAN+rVV10", "program": "The DFT code for the forces and phonopy 4.13 for the interpolation, with our own scripts for the force constants and sums", "known_error": "In our tests of r²SCAN on insulators without moments, the highest optical frequency at Γ, without any longitudinal shift, was typically 1.3% from the measured one (91 crystals) and the entropy at 298 K 1.2% (62), with nine in ten within about 6 and 4%, but one soft polar mode was 30% too low."}, "notes": ["The force constants are from frozen waves at 8 distinct wavevectors, on a superlattice that is at least 8 Å across.", "The LO–TO splitting is from Born charges and ε∞ found by perturbation theory with r²SCAN.", "The optical frequencies at Γ are without the shift of the longitudinal modes.", "The sums over the modes are given whether or not the crystal survives to each temperature, and leave out anharmonicity and thermal expansion.", "An instability between the calculated wavevectors could be missed, as could a weak one to a uniform strain.", "The Debye temperature is that of a Debye spectrum with the same mean frequency, and can lie far from the usual one, which rests on the sound waves.", "The dispersion's lines are in the reciprocal axes of the conventional cell, and run from Γ up to the wave that doubles the primitive cell. A point with * is interpolated, which is least sure for the lowest branches, and can make a real mode imaginary. At ζ = 0 the longitudinal modes have their shift for that direction. On a superlattice under 10 Å across, a low mode with * can be off by half or more, as one was in our test of HfVGe.", "Wavevectors q are in the reciprocal axes of the conventional cell.", "The vibrations are calculated without spin–orbit coupling, which can shift them with such heavy atoms.", "The remaining notes are on the crystal's structure and ground state.", "Without spin–orbit coupling, a wide gap in r²SCAN+rVV10 of an oxide of Bi is typically within about 10% of the measured edge of absorption.", "With spin–orbit coupling a gap in r²SCAN+rVV10 is usually too narrow, so it needn't be nearer the real one than the gap without."], "caution": "Some of these results are doubtful; see the notes after them.", "values": {"has_imaginary_modes": false, "highest_frequency_cm-1": 752, "optical_frequencies_at_gamma_cm-1": [38, 45, 50, 56, 66, 69, 69, 73, 79, 113, 124, 127, 129, 137, 144, 147, 155, 159, 161, 163, 164, 170, 180, 185, 192, 254, 272, 277, 278, 306, 317, 320, 324, 352, 352, 359, 367, 429, 439, 449, 466, 469, 470, 476, 489, 597, 597, 600, 612, 613, 617, 627, 673, 710, 725, 729, 739], "highest_longitudinal_frequency_at_gamma_cm-1": 752, "frequencies_at_zone_boundary_cm-1": {"q = (0, 1/2, 0)": [22, 22, 29, 29, 41, 41, 64, 64, 65, 65, 77, 77, 116, 116, 134, 134, 143, 143, 155, 155, 162, 162, 171, 171, 182, 182, 186, 186, 263, 263, 277, 277, 315, 315, 324, 324, 358, 358, 364, 364, 433, 433, 468, 468, 472, 472, 489, 489, 598, 598, 612, 612, 613, 613, 670, 670, 727, 727, 743, 743], "q = (0, 0, 1/2)": [42, 42, 45, 45, 52, 52, 61, 61, 84, 84, 90, 90, 117, 117, 130, 130, 144, 144, 159, 159, 168, 168, 170, 170, 179, 179, 194, 194, 277, 277, 291, 291, 302, 302, 319, 319, 364, 364, 375, 375, 410, 410, 426, 426, 493, 493, 522, 522, 597, 597, 610, 610, 641, 641, 670, 670, 707, 707, 744, 744], "q = (0, 1/2, 1/2)": [43, 43, 48, 48, 54, 54, 64, 64, 84, 84, 85, 85, 116, 116, 128, 128, 146, 146, 162, 162, 166, 166, 168, 168, 180, 180, 194, 194, 282, 282, 288, 288, 309, 309, 310, 310, 367, 367, 372, 372, 414, 414, 420, 420, 495, 495, 522, 522, 598, 598, 610, 610, 643, 643, 669, 669, 707, 707, 744, 744], "q = (1/2, 0, 0)": [45, 53, 58, 63, 72, 72, 79, 80, 84, 86, 95, 95, 105, 110, 115, 118, 123, 142, 166, 166, 174, 183, 185, 195, 196, 199, 200, 202, 259, 272, 275, 285, 301, 305, 308, 323, 358, 367, 368, 369, 423, 435, 450, 463, 487, 497, 501, 501, 601, 602, 613, 613, 634, 659, 661, 671, 713, 721, 738, 741], "q = (1/2, 1/2, 0)": [49, 49, 59, 59, 71, 71, 80, 80, 85, 85, 94, 94, 106, 106, 117, 117, 134, 134, 164, 164, 177, 177, 192, 192, 196, 196, 204, 204, 266, 266, 279, 279, 301, 301, 317, 317, 364, 364, 368, 368, 429, 429, 457, 457, 491, 491, 502, 502, 601, 601, 614, 614, 643, 643, 670, 670, 717, 717, 740, 740], "q = (1/2, 0, 1/2)": [49, 49, 66, 66, 69, 69, 72, 72, 83, 83, 96, 96, 118, 118, 129, 129, 137, 137, 150, 150, 171, 171, 190, 190, 203, 203, 208, 208, 263, 263, 279, 279, 312, 312, 322, 322, 366, 366, 369, 369, 417, 417, 432, 432, 496, 496, 503, 503, 602, 602, 603, 603, 646, 646, 677, 677, 718, 718, 748, 748], "q = (1/2, 1/2, 1/2)": [56, 56, 60, 60, 69, 69, 71, 71, 84, 84, 95, 95, 121, 121, 127, 127, 138, 138, 145, 145, 176, 176, 189, 189, 204, 204, 206, 206, 271, 271, 272, 272, 314, 314, 321, 321, 367, 367, 369, 369, 423, 423, 427, 427, 496, 496, 503, 503, 601, 601, 604, 604, 646, 646, 676, 676, 719, 719, 748, 748]}, "dispersion_cm-1": {"(ζ, 0, 0)": {"ζ = 0": [0, 0, 0, 38, 45, 50, 56, 66, 69, 70, 73, 79, 113, 124, 127, 137, 144, 147, 147, 159, 160, 163, 164, 170, 171, 180, 185, 196, 254, 272, 277, 278, 306, 317, 320, 324, 352, 352, 367, 403, 433, 439, 449, 466, 469, 470, 476, 489, 597, 600, 612, 613, 617, 627, 673, 683, 710, 725, 739, 748], "ζ = 1/4*": [28, 40, 51, 56, 58, 63, 68, 71, 75, 76, 80, 84, 117, 118, 125, 132, 134, 153, 160, 166, 170, 172, 175, 178, 183, 185, 187, 189, 262, 264, 278, 282, 304, 310, 312, 327, 358, 361, 372, 384, 425, 440, 454, 466, 477, 484, 488, 491, 598, 603, 604, 615, 624, 653, 664, 680, 710, 711, 744, 745], "ζ = 1/2": [45, 53, 58, 63, 72, 72, 79, 80, 84, 86, 95, 95, 105, 110, 115, 118, 123, 142, 166, 166, 174, 183, 185, 195, 196, 199, 200, 202, 259, 272, 275, 285, 301, 305, 308, 323, 358, 367, 368, 369, 423, 435, 450, 463, 487, 497, 501, 501, 601, 602, 613, 613, 634, 659, 661, 671, 713, 721, 738, 741]}, "(0, ζ, 0)": {"ζ = 0": [0, 0, 0, 45, 45, 50, 57, 66, 69, 69, 73, 79, 113, 124, 129, 132, 143, 147, 155, 158, 159, 161, 163, 170, 180, 184, 185, 192, 254, 272, 277, 278, 306, 320, 324, 328, 352, 359, 365, 367, 429, 439, 466, 469, 470, 475, 489, 489, 597, 600, 607, 612, 613, 617, 668, 673, 725, 729, 739, 746], "ζ = 1/4*": [11, 15, 20, 35, 41, 58, 58, 60, 67, 70, 74, 78, 114, 121, 132, 133, 143, 145, 155, 156, 161, 163, 164, 174, 179, 184, 184, 190, 257, 269, 277, 277, 308, 322, 322, 327, 355, 359, 365, 366, 430, 437, 466, 469, 470, 474, 489, 489, 597, 599, 609, 612, 613, 616, 668, 672, 725, 728, 740, 745], "ζ = 1/2": [22, 22, 29, 29, 41, 41, 64, 64, 65, 65, 77, 77, 116, 116, 134, 134, 143, 143, 155, 155, 162, 162, 171, 171, 182, 182, 186, 186, 263, 263, 277, 277, 315, 315, 324, 324, 358, 358, 364, 364, 433, 433, 468, 468, 472, 472, 489, 489, 598, 598, 612, 612, 613, 613, 670, 670, 727, 727, 743, 743]}, "(0, 0, ζ)": {"ζ = 0": [0, 0, 0, 38, 45, 50, 56, 66, 69, 73, 74, 79, 113, 124, 127, 130, 137, 144, 147, 157, 159, 163, 164, 170, 170, 180, 185, 196, 254, 272, 277, 288, 306, 317, 321, 324, 352, 352, 367, 372, 429, 439, 449, 466, 470, 476, 489, 521, 597, 600, 606, 612, 613, 627, 664, 673, 710, 725, 739, 749], "ζ = 1/4*": [22, 26, 46, 48, 50, 53, 59, 67, 68, 78, 84, 85, 110, 120, 132, 133, 142, 148, 152, 153, 163, 165, 166, 172, 175, 180, 183, 198, 269, 277, 286, 287, 302, 310, 317, 322, 358, 359, 369, 375, 416, 425, 435, 440, 482, 486, 514, 523, 597, 597, 610, 611, 624, 636, 666, 671, 709, 720, 735, 749], "ζ = 1/2": [42, 42, 45, 45, 52, 52, 61, 61, 84, 84, 90, 90, 117, 117, 130, 130, 144, 144, 159, 159, 168, 168, 170, 170, 179, 179, 194, 194, 277, 277, 291, 291, 302, 302, 319, 319, 364, 364, 375, 375, 410, 410, 426, 426, 493, 493, 522, 522, 597, 597, 610, 610, 641, 641, 670, 670, 707, 707, 744, 744]}}, "density_of_states": {"bin_width_cm-1": 40, "percent_of_modes": [2, 13, 8, 9, 13, 2, 5, 7, 2, 6, 5, 2, 6, 1, 2, 6, 5, 3, 4]}, "mean_frequency_cm-1": 314, "mean_frequency_by_element_cm-1": {"Bi": 99, "As": 247, "O": 408}, "debye_temperature_of_the_mean_frequency_K": 602, "widest_gap_cm-1": 47, "branch_groups": [{"branches": 28, "range_cm-1": [0, 217], "kinetic_energy_percent": {"Bi": 40, "O": 31, "As": 29}}, {"branches": 8, "range_cm-1": [254, 328], "kinetic_energy_percent": {"O": 78, "As": 17}}, {"branches": 12, "range_cm-1": [352, 547], "kinetic_energy_percent": {"O": 89}}, {"branches": 12, "range_cm-1": [594, 752], "kinetic_energy_percent": {"O": 88, "As": 12}}], "zero_point_energy_meV_per_atom": 58.4, "vibrational_free_energy_meV_per_atom": {"50 K": 58, "100 K": 55, "200 K": 41, "298 K": 19, "600 K": -86, "1000 K": -282}, "vibrational_entropy_J_per_K_mol_atoms": {"50 K": 3.3, "100 K": 8.7, "200 K": 17.9, "298 K": 25.2, "600 K": 40.5, "1000 K": 52.7}, "isochoric_heat_capacity_J_per_K_mol_atoms": {"50 K": 5.4, "100 K": 10.4, "200 K": 16.5, "298 K": 19.9, "600 K": 23.4, "1000 K": 24.3}, "isochoric_specific_heat_at_298_K_J_per_g_K": 0.299, "mean_on_site_force_constant_N_per_m": {"Bi": 194, "As": 414, "O": 195}, "rms_displacement_along_one_axis_at_298_K_Å": {"Bi": 0.098, "As": 0.092, "O": 0.118}, "rms_displacement_along_one_axis_at_0_K_Å": {"Bi": 0.034, "As": 0.039, "O": 0.063}, "rms_displacement_by_axis_at_298_K_Å": {"Bi": {"a": 0.097, "b": 0.104, "c": 0.092}, "As": {"a": 0.089, "b": 0.094, "c": 0.082}, "O": {"a": 0.111, "b": 0.134, "c": 0.101}}}, "structure": {"cell": {"a": 4.479, "b": 12.333, "c": 6.717, "beta": 126.4}, "sites": [["Bi", "4e", 0.195, 0.1465, 0.1725], ["As", "4e", 0.2698, 0.0793, 0.727], ["O", "4e", 0.0474, 0.5736, 0.6963], ["O", "4e", 0.0908, 0.1907, 0.5185], ["O", "4e", 0.3999, 0.6504, 0.494]], "relaxed_in": "r²SCAN+rVV10", "starting_structure": "a calculated one from the Alexandria database"}, "ground_state": {"method": "r²SCAN+rVV10", "program": "dft", "energy_above_hull_meV_per_atom": 0, "magnetic_order": "none"}, "notes_on_the_results": {"notes": ["The zone's boundary is listed only where a wave doubles the cell. The softest mode there has 61% of its kinetic energy on Bi, 23% on As and 16% on O.", "The displacements are rough, since they rest on long waves that slide layers, chains or molecules past one another."]}, "run_times": {"this_property": ["r²SCAN+rVV10 single point, 138 runs: from 6 s (20 atoms, 64 k-points) to 53 s (40 atoms, 32 k-points) on 16 vCPUs (AMD EPYC), summing to 70 min.", "r²SCAN DFPT permittivity and Born charges with their ground state (20 atoms, 30 k-points, further k-points of its own for the field's response): 19 s on 16 vCPUs (AMD EPYC).", "phonopy, phonon spectrum and thermal properties from given force constants (20 atoms): 5 s on 4 vCPUs (AMD EPYC).", "phonopy, phonon density of states from given force constants (20 atoms): 3 s on 4 vCPUs (AMD EPYC).", "phonopy, phonon dispersion from given force constants (20 atoms): 2 s on 4 vCPUs (AMD EPYC).", "Together these used 19 vCPU-hours."]}}